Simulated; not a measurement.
{"formula": "Sr5LaTe6", "space_group": "C2/m", "property": "relaxed structure and formation energy", "method": {"name": "r²SCAN+rVV10", "program": "dft"}, "notes": ["A learned potential took the relaxation's first steps, and DFT finished it. No distortion of lower symmetry was looked for, except any that an order of spins or orbitals brings, so the crystal may be unstable against one.", "The values with spin–orbit coupling rest on a further run, with no atom moved. All the others leave it out.", "The hull is built from a list of measured and predicted phases of these elements, in the same method. Most of those were relaxed by a learned potential and then loosely by DFT, which in a few left the potential's cell as it was.", "The states at the Fermi level are averaged over about 0.1 eV.", "A label such as Sr1 counts that element's sites, in the structure's order.", "The formation energy is relative to fcc Sr (ferromagnetic in r²SCAN+rVV10, unlike the real metal; the moments lower that metal by about 8 meV per Sr atom), double hcp La and trigonal Te.", "Our list of phases has no other structure of this formula, so none was compared."], "structure": {"cell": {"a": 8.101, "b": 14.026, "c": 8.103, "beta": 109.47}, "sites": [["Sr", "2a", 0, 0, 0], ["Sr", "4g", 0, 0.3319, 0], ["Sr", "4h", 0, 0.1663, 0.5], ["La", "2d", 0, 0.5, 0.5], ["Te", "4i", 0.254, 0, 0.7481], ["Te", "8j", 0.2467, 0.3356, 0.7471]], "relaxed_in": "r²SCAN+rVV10", "before_relaxation": {"source": "a calculated one from the Alexandria database", "space_group": "C2/m", "cell": {"a": 8.144, "b": 14.101, "c": 8.145, "beta": 109.47}, "sites": [["Sr", "2a", 0, 0, 0], ["Sr", "4g", 0, 0.3316, 0], ["Sr", "4h", 0, 0.1663, 0.5], ["La", "2d", 0, 0.5, 0.5], ["Te", "4i", 0.2559, 0, 0.7467], ["Te", "8j", 0.2453, 0.3366, 0.7458]]}}, "values": {"formation_energy_eV_per_atom": -1.979, "energy_above_hull_meV_per_atom": 28, "cohesive_energy_eV_per_atom": 4.39, "band_gap_eV": 0.0, "states_at_fermi_level_per_eV_per_atom": 0.25, "unenhanced_sommerfeld_coefficient_mJ_per_K2_per_mol_of_atoms": 0.6, "density_g_per_cm3": 5.14, "volume_Å3_per_atom": 36.17, "magnetic_order": "none", "formation_energy_with_spin_orbit_eV_per_atom": -1.971, "band_gap_with_spin_orbit_eV": 0.0, "states_at_fermi_level_with_spin_orbit_per_eV_per_atom": 0.25, "dimensions_of_bonding": 3, "is_polar": false, "nearest_neighbours_Å": {"La–Te": 3.26, "Sr–Te": 3.31}, "neighbours": {"Sr1": "6 Te (4 at 3.31 and 2 at 3.35 Å) [SrTe₆ octahedron]", "Sr2": "6 Te (4 at 3.31 and 2 at 3.33 Å) [SrTe₆ octahedron]", "Sr3": "6 Te at 3.31 Å [SrTe₆ octahedron]", "La": "6 Te (4 at 3.26 and 2 at 3.27 Å) [LaTe₆ octahedron]", "Te1": "1 La at 3.27 Å and 5 Sr (4 at 3.31 and 1 at 3.35 Å)", "Te2": "1 La at 3.26 Å and 5 Sr (4 at 3.31 and 1 at 3.33 Å)"}, "lowest_mixture_of_other_formulas": [{"formula": "SrTe", "space_group": "Fm-3m", "share_of_atoms": 0.833, "formation_energy_eV_per_atom": -2.04, "structure_is_from": "the Materials Project"}, {"formula": "LaTe", "space_group": "Fm-3m", "share_of_atoms": 0.167, "formation_energy_eV_per_atom": -1.842, "structure_is_from": "the Materials Project"}], "energy_above_that_mixture_meV_per_atom": 28}, "notes_on_the_results": {"notes": ["Through their 6 Te, Sr1 and Sr2 each share edges with 10 Sr and 2 La, and corners with 4 Sr (Sr–Te–Sr 178 to 179°) and 2 La. Through its 6 Te, Sr3 shares edges with 9 Sr and 3 La, and corners with 6 Sr (Sr–Te–Sr 178 to 179°). Through its 6 Te, La shares edges with 12 Sr, and corners with 6 Sr.", "The relaxed crystal is itself among the listed phases, one from Alexandria.", "No lower state came from starting with parallel spins.", "Its Fermi level lies about 0.6 eV above a gap of about 1.8 eV, with 1 electron between them for every 12 atoms."], "on_the_method": {"known_error": "On compounds with a large volume per atom in our tests, it missed measured formation enthalpies by 0.06 eV per atom and volumes by 1.7% on average. Its competing phases and elements may have used any of our builds. Put on one zero, their energies agreed within 0.13 meV per atom in nine of ten, but about one magnetic run in fifty ended in another state."}}, "run_times": {"relaxation_and_ground_state": ["The learned potential PET-MAD, first guess at the structure, which DFT may not use (12 atoms): 10 s on 4 vCPUs (AMD EPYC).", "r²SCAN+rVV10 single point (12 atoms, 3×3×3 k-mesh, spin-polarised): 23 s on 4 vCPUs (AMD EPYC).", "r²SCAN+rVV10 single point, 3 runs (12 atoms, 5×5×5 k-mesh, light settings): from 10 s to 14 s (spin-polarised) on 16 vCPUs (AMD EPYC), summing to 37 s.", "r²SCAN+rVV10 relaxation, 2 runs (12 atoms): 16 s (100 k-points, 5 steps) and 23 s (6×6×6 k-mesh, 3 steps) on 16 vCPUs (AMD EPYC).", "r²SCAN+rVV10 single point with band energies (12 atoms, 96 k-points, bands at 150 k-points): 23 s on 16 vCPUs (AMD EPYC).", "r²SCAN+rVV10 single point with density of states (12 atoms, 36 k-points, 288-point k-mesh for the density of states): 12 s on 16 vCPUs (AMD EPYC).", "r²SCAN+rVV10+SOC single point with density of states (12 atoms, 36 k-points, 288-point k-mesh for the density of states): 66 s on 16 vCPUs (AMD EPYC).", "Together these used 49 vCPU-minutes."]}}